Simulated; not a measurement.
{"formula": "TmPd2Ge", "space_group": "Pnma", "property": "Bader charges", "method": {"name": "r²SCAN, with Bader's analysis of the density", "program": "our DFT code", "known_error": "In our tests on ten compounds of lanthanides with 4f in the core, our DFT code's charge on the lanthanide was 0.03 to 0.08 e higher than VASP's, and no other element's differed by more."}, "notes": ["A Bader charge is not an oxidation state: in a salt it's usually smaller, and in an alloy it also counts how the atoms share the space.", "Our own script averages the atoms' charges, and gives any maximum of the density on a bond between two like atoms of a non-metal or metalloid to those atoms.", "Electrons between the atoms, as in an electride, count as an atom's unless the density has a maximum there.", "The remaining notes are on the crystal's structure and ground state.", "Tm is calculated as trivalent, with its 4f electrons held in the core, so their moment and levels are left out. Its PAW file is pslibrary's, regenerated with an added f projector that was set by agreement with VASP."], "values": {"mean_charges_e": {"Tm": 1.7, "Pd": -0.78, "Ge": -0.15}, "mean_basin_volumes_Å3": {"Tm": 15.2, "Pd": 19.8, "Ge": 16.0}}, "structure": {"cell": {"a": 7.242, "b": 7.077, "c": 5.531}, "sites": [["Tm", "4c", 0.0267, 0.25, 0.1462], ["Pd", "8d", 0.1844, 0.051, 0.5848], ["Ge", "4c", 0.3802, 0.25, 0.8566]], "relaxed_in": "r²SCAN", "starting_structure": "a calculated one from the Materials Project"}, "ground_state": {"method": "r²SCAN", "program": "our DFT code", "energy_above_hull_meV_per_atom": 0, "magnetic_order_without_4f_moments": "none"}, "run_times": {"this_property": ["Our DFT code, r²SCAN single point with Bader charges (16 atoms, 300 k-points): 27 s on 16 vCPUs (AMD EPYC)."]}}